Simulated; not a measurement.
{"formula": "YRhZnSi2", "space_group": "I-4m2", "property": "relaxed structure and formation energy", "method": {"name": "r²SCAN", "program": "dft", "known_error": "On alloys and other crystals with few anions or none in our tests, it missed measured formation enthalpies by 0.05 eV per atom and volumes by 1.5% on average. Its competing phases and elements may have used any of our builds. Put on one zero, their energies agreed within 0.13 meV per atom in nine of ten, but about one magnetic run in fifty ended in another state."}, "notes": ["A learned potential took the relaxation's first steps, and DFT finished it. No distortion of lower symmetry was looked for, except any that an order of spins or orbitals brings, so the crystal may be unstable against one.", "The hull is built from a list of measured and predicted phases of these elements, in the same method. Most of those were relaxed by a learned potential and then loosely by DFT, which in a few left the potential's cell as it was.", "In our tests the cohesive energies of 22 transition metals missed by 0.4 eV per atom on average, and a compound carries its elements' errors in proportion.", "The states at the Fermi level are averaged over about 0.1 eV.", "The formation energy is relative to hcp Y (ferromagnetic in r²SCAN, unlike the real metal; the moments lower that metal by about 40 meV per Y atom), fcc Rh, hcp Zn and diamond Si.", "Our list of phases has no other structure of this formula, so none was compared."], "structure": {"cell": {"a": 3.974, "c": 10.384}, "sites": [["Y", "2a", 0, 0, 0], ["Rh", "2c", 0, 0.5, 0.25], ["Zn", "2d", 0, 0.5, 0.75], ["Si", "4e", 0, 0, 0.3867]], "relaxed_in": "r²SCAN", "before_relaxation": {"source": "a calculated one from the Alexandria database", "space_group": "I-4m2", "cell": {"a": 3.987, "c": 10.484}, "sites": [["Y", "2a", 0, 0, 0], ["Rh", "2c", 0, 0.5, 0.25], ["Zn", "2d", 0, 0.5, 0.75], ["Si", "4e", 0, 0, 0.3879]]}}, "values": {"formation_energy_eV_per_atom": -0.83, "energy_above_hull_meV_per_atom": 13, "cohesive_energy_eV_per_atom": 4.9, "band_gap_eV": 0.0, "states_at_fermi_level_per_eV_per_atom": 0.35, "unenhanced_sommerfeld_coefficient_mJ_per_K2_per_mol_of_atoms": 0.84, "density_g_per_cm3": 6.35, "volume_Å3_per_atom": 16.4, "magnetic_order": "none", "dimensions_of_bonding": 3, "is_polar": false, "nearest_neighbours_Å": {"Si–Si": 2.35, "Rh–Si": 2.44, "Zn–Si": 2.44, "Y–Si": 3.05}, "neighbours": {"Y": "8 Si at 3.05 Å, 4 Rh at 3.27 Å and 4 Zn at 3.27 Å", "Rh": "4 Si at 2.44 Å, 4 Zn at 2.81 Å and 4 Y at 3.27 Å", "Zn": "4 Si at 2.44 Å, 4 Rh at 2.81 Å and 4 Y at 3.27 Å", "Si": "1 Si at 2.35 Å, 2 Rh at 2.44 Å, 2 Zn at 2.44 Å and 4 Y at 3.05 Å"}, "shortest_distances_of_other_pairs_Å": {"Y–Y": 3.97, "Rh–Rh": 3.97, "Zn–Zn": 3.97}, "lowest_mixture_of_other_formulas": [{"formula": "Y2Rh3Si5", "space_group": "C2/c", "share_of_atoms": 0.667, "formation_energy_eV_per_atom": -1.026, "structure_is_from": "the Materials Project"}, {"formula": "YZn3Si", "space_group": "I4mm", "share_of_atoms": 0.333, "formation_energy_eV_per_atom": -0.474, "structure_is_by_analogy": true}], "energy_above_that_mixture_meV_per_atom": 13}, "notes_on_the_results": {"notes": ["No lower state came from starting with parallel or opposed spins."]}, "run_times": {"relaxation_and_ground_state": ["The learned potential PET-MAD, first guess at the structure, which DFT may not use (5 atoms): 14 s on 4 vCPUs (Intel Xeon).", "r²SCAN single point, 10 runs: from 6 s (5 atoms, 400 k-points, light settings) to 21 s (10 atoms, 200 k-points, spin-polarised, light settings) on 4 vCPUs (AMD EPYC), summing to 1.8 min.", "r²SCAN single point (10 atoms, 288 k-points, spin-polarised, light settings): 13 s on 16 vCPUs (AMD EPYC).", "r²SCAN relaxation, 2 runs (5 atoms): 14 s (512 k-points, 5 steps) and 17 s (1,125 k-points, 4 steps) on 4 vCPUs (AMD EPYC).", "r²SCAN single point with band energies (5 atoms, 576 k-points, bands at 284 k-points): 14 s on 4 vCPUs (AMD EPYC).", "Together these used 14 vCPU-minutes."]}}